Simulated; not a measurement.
{"formula": "Rh3IrB3", "space_group": "R-3", "property": "Mössbauer parameters", "of": {"nucleus": "193Ir"}, "method": {"name": "r²SCAN", "program": "dft", "known_error": "These runs use's own PAW data, which differ from the ground state's."}, "notes": ["Spin–orbit coupling is left out, which can move the gradients at and beside Ir. In our tests it moved some heavy elements' by next to nothing, and Bi's in Bi₂Se₃ by over half."], "values": {"sites": {"Ir": {"isomer_shift_mm_per_s": -0.46, "quadrupole_splitting_mm_per_s": -0.12, "Vzz_1e21_V_per_m2": -0.81, "asymmetry": 0, "Vzz_axis": "along c"}}}, "structure": {"cell": {"a": 6.645, "c": 12.1}, "sites": [["Rh", "18f", 0.0537, 0.2803, 0.0975], ["Ir", "6c", 0, 0, 0.2959], ["B", "18f", 0.025, 0.5929, 0.0659]], "relaxed_in": "r²SCAN", "starting_structure": "a calculated one from the Alexandria database"}, "ground_state": {"method": "r²SCAN", "program": "dft", "energy_above_hull_meV_per_atom": 61, "magnetic_order": "none"}, "notes_on_the_results": {"notes": ["The parameters are for atoms at rest. Velocities are for the γ ray of 73 keV. The splitting has the sign of eQVzz, for the ground level's tabulated quadrupole moment Q of +751 mb (Stone, IAEA, INDC(NDS)-0833, 2021).", "By Löwdin's projections in the DFT code, Ir's d orbitals hold 7.80 electrons, and dxy + dx²−y² − (dxz + dyz)/2 − dz² is −0.24, with z along the axis of Vzz. These counts move charge from anions to cations, so they compare only between sites with like neighbours, and to about 0.03 electron. A positive imbalance makes Vzz more positive, but uneven p orbitals, which aren't counted, often outweigh it.", "The isomer shift is against Ir metal, from the density at the nucleus by a straight line that is fitted to the measured shifts of 7 sites. So few sites make the known error itself unsure, and five of them are complex ions, which we calculated in salts of our own choice."]}, "run_times": {"this_property": ["r²SCAN single point with electric field gradients (14 atoms, 1,350 k-points): 1.9 min on 4 vCPUs (Intel Xeon).", "r²SCAN single point with electric field gradients on a coarser k-mesh as a check (14 atoms, 640 k-points): 66 s on 4 vCPUs (Intel Xeon).", "r²SCAN single point (14 atoms, 640 k-points): 7 s on 16 vCPUs (AMD EPYC).", "Together these used 14 vCPU-minutes."]}}